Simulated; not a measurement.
{"formula": "Ti4Rh5Ga", "space_group": "P4/mmm", "property": "Bader charges", "method": {"name": "r²SCAN, with Bader's analysis of the density", "program": "our DFT code", "known_error": "In our tests on over 100 crystals, our DFT code's and VASP's mean charges of an element differed by 0.01 e in the median, and by about 0.3 e at most, in perchlorates, where our DFT code's match a calculation with all the electrons."}, "notes": ["Sites are numbered by element in the order of the structure's list, and are given only where an element's atoms differ by 0.05 e or more.", "A Bader charge is not an oxidation state: in a salt it's usually smaller, and in an alloy it also counts how the atoms share the space.", "Our own script averages the atoms' charges, and gives any maximum of the density on a bond between two like atoms of a non-metal or metalloid to those atoms.", "Electrons between the atoms, as in an electride, count as an atom's unless the density has a maximum there."], "structure": {"cell": {"a": 3.145, "c": 14.698}, "sites": [["Ti", "2g", 0, 0, 0.1001], ["Ti", "2g", 0, 0, 0.3043], ["Rh", "1c", 0.5, 0.5, 0], ["Rh", "2h", 0.5, 0.5, 0.2026], ["Rh", "2h", 0.5, 0.5, 0.4019], ["Ga", "1b", 0, 0, 0.5]], "relaxed_in": "r²SCAN", "starting_structure": "a calculated one from the Alexandria database"}, "values": {"mean_charges_e": {"Ti": 1.47, "Rh": -1.27, "Ga": 0.44}, "charges_of_unlike_sites_e": {"Ti1": 1.45, "Ti2": 1.5, "Rh1": -1.47, "Rh2": -1.42, "Rh3": -1.02}, "mean_basin_volumes_Å3": {"Ti": 9.4, "Rh": 19.1, "Ga": 12.1}}, "ground_state": {"method": "r²SCAN", "program": "our DFT code", "energy_above_hull_meV_per_atom": 73, "magnetic_order": "none"}, "run_times": {"this_property": ["Our DFT code, r²SCAN single point with Bader charges (10 atoms, 676 k-points): 32 s on 4 vCPUs (AMD EPYC)."]}}